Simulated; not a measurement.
{"series": "on hydroxylated rutile SnO₂(110), with 4.7 terminal OH and 4.7 bridging OH per nm²: SnMe₄ loses one Me after another, the first as it arrives from the gas", "what_changes": "the number of ligands already lost", "about": "These values are gathered from the members' own records, and the series may have further members that aren't given here. A pair of members is compared in the methods that have both. The methods disagree on it if two put it in opposite orders, each by more than any stated margin, and it's otherwise too close to tell if one is within that margin. Signs are counted likewise. A percentage is null where the mean size is within the margin. Agreement between methods doesn't show that they're right.", "quantities": [{"quantity": "the barrier from the lowest earlier minimum on the surface to the saddle, in eV", "methods_and_checks": ["Plane-wave PAW DFT on slabs in the DFT code, with no zero-point terms. A learned potential proposed the structures, r²SCAN+rVV10 converged them, and any other method is a single point on those. This sort of step missed our check against measurements. Against 4 measured apparent activation energies, of silanes with silica's OH and of water with Al–CH₃, with zero-point terms added, r²SCAN+rVV10 was off by 0.27 eV on average (31% of their mean size), and too low in 2. On the same structures the error was 0.26 eV (30%) in HSE06-D3(BJ), 0.28 eV (33%) in rev-vdW-DF2, 0.48 eV (56%) in RPBE. Of 5 differences over 0.3 eV between those cases, r²SCAN+rVV10 had the right sign in 3, and was off by 0.45 eV (55%) on average. One reference was measured in supercritical CO₂, and one is our slope through two measured rates. No barrier of a metal precursor, or on a nitride, was checked. As a rough test of energies, one molecule's ligand exchanges in r²SCAN+rVV10 released this share of a whole cycle's measured heat, which includes the film's condensation: 72% for Al₂O₃. RPBE has no dispersion term, so can put a state that dispersion binds, as it does a large adsorbed molecule, far too high. The methods' agreement is therefore also counted without it."], "members": [{"member": "0", "r²SCAN+rVV10": 1.19, "HSE06-D3(BJ)": 1.25, "rev-vdW-DF2": 1.19, "RPBE": 1.54, "ωB97M-V": 1.38}, {"member": "1", "r²SCAN+rVV10": 1.14, "HSE06-D3(BJ)": 1.29, "rev-vdW-DF2": 1.13, "RPBE": 1.13, "ωB97M-V": 1.38}], "agreement": {"margin": 0.03, "all methods but RPBE": {"on_each_member's_sign": {"agree": 2, "disagree": 0}, "on_each_pair's_order": {"agree": 0, "disagree": 1}}, "all methods": {"on_each_member's_sign": {"agree": 2, "disagree": 0}, "on_each_pair's_order": {"agree": 0, "disagree": 1}}, "HSE06-D3(BJ) against r²SCAN+rVV10": {"on_each_member's_sign": {"agree": 2, "disagree": 0}, "on_each_pair's_order": {"agree": 0, "disagree": 1}, "mean_difference": 0.105, "mean_absolute_difference_as_percent_of_the_mean_size": 9.0, "mean_absolute_difference_in_changes_between_members_as_percent_of_their_mean_size": 180.0}, "rev-vdW-DF2 against r²SCAN+rVV10": {"on_each_member's_sign": {"agree": 2, "disagree": 0}, "on_each_pair's_order": {"agree": 1, "disagree": 0}, "mean_difference": -0.005, "mean_absolute_difference_as_percent_of_the_mean_size": 0.4, "mean_absolute_difference_in_changes_between_members_as_percent_of_their_mean_size": 20.0}, "ωB97M-V against r²SCAN+rVV10": {"on_each_member's_sign": {"agree": 2, "disagree": 0}, "on_each_pair's_order": {"agree": 0, "disagree": 0, "too_close_to_tell": 1}, "mean_difference": 0.215, "mean_absolute_difference_as_percent_of_the_mean_size": 18.5, "mean_absolute_difference_in_changes_between_members_as_percent_of_their_mean_size": 100.0}, "RPBE against r²SCAN+rVV10": {"on_each_member's_sign": {"agree": 2, "disagree": 0}, "on_each_pair's_order": {"agree": 1, "disagree": 0}, "mean_difference": 0.17, "mean_absolute_difference_as_percent_of_the_mean_size": 15.5, "mean_absolute_difference_in_changes_between_members_as_percent_of_their_mean_size": 720.0}}}, {"quantity": "the largest rise on the whole way from the reactants to the products, any desorption included, in eV", "methods_and_checks": ["Plane-wave PAW DFT on slabs in the DFT code, with no zero-point terms. A learned potential proposed the structures, r²SCAN+rVV10 converged them, and any other method is a single point on those. This sort of step missed our check against measurements. Against 4 measured apparent activation energies, of silanes with silica's OH and of water with Al–CH₃, with zero-point terms added, r²SCAN+rVV10 was off by 0.27 eV on average (31% of their mean size), and too low in 2. On the same structures the error was 0.26 eV (30%) in HSE06-D3(BJ), 0.28 eV (33%) in rev-vdW-DF2, 0.48 eV (56%) in RPBE. Of 5 differences over 0.3 eV between those cases, r²SCAN+rVV10 had the right sign in 3, and was off by 0.45 eV (55%) on average. One reference was measured in supercritical CO₂, and one is our slope through two measured rates. No barrier of a metal precursor, or on a nitride, was checked. As a rough test of energies, one molecule's ligand exchanges in r²SCAN+rVV10 released this share of a whole cycle's measured heat, which includes the film's condensation: 72% for Al₂O₃. RPBE has no dispersion term, so can put a state that dispersion binds, as it does a large adsorbed molecule, far too high. The methods' agreement is therefore also counted without it."], "members": [{"member": "0", "r²SCAN+rVV10": 1.19, "HSE06-D3(BJ)": 1.25, "rev-vdW-DF2": 1.19, "RPBE": 1.89, "ωB97M-V": 1.38}, {"member": "1", "r²SCAN+rVV10": 1.14, "HSE06-D3(BJ)": 1.29, "rev-vdW-DF2": 1.13, "RPBE": 1.13, "ωB97M-V": 1.38}], "agreement": {"margin": 0.03, "all methods but RPBE": {"on_each_member's_sign": {"agree": 2, "disagree": 0}, "on_each_pair's_order": {"agree": 0, "disagree": 1}}, "all methods": {"on_each_member's_sign": {"agree": 2, "disagree": 0}, "on_each_pair's_order": {"agree": 0, "disagree": 1}}, "HSE06-D3(BJ) against r²SCAN+rVV10": {"on_each_member's_sign": {"agree": 2, "disagree": 0}, "on_each_pair's_order": {"agree": 0, "disagree": 1}, "mean_difference": 0.105, "mean_absolute_difference_as_percent_of_the_mean_size": 9.0, "mean_absolute_difference_in_changes_between_members_as_percent_of_their_mean_size": 180.0}, "rev-vdW-DF2 against r²SCAN+rVV10": {"on_each_member's_sign": {"agree": 2, "disagree": 0}, "on_each_pair's_order": {"agree": 1, "disagree": 0}, "mean_difference": -0.005, "mean_absolute_difference_as_percent_of_the_mean_size": 0.4, "mean_absolute_difference_in_changes_between_members_as_percent_of_their_mean_size": 20.0}, "ωB97M-V against r²SCAN+rVV10": {"on_each_member's_sign": {"agree": 2, "disagree": 0}, "on_each_pair's_order": {"agree": 0, "disagree": 0, "too_close_to_tell": 1}, "mean_difference": 0.215, "mean_absolute_difference_as_percent_of_the_mean_size": 18.5, "mean_absolute_difference_in_changes_between_members_as_percent_of_their_mean_size": 100.0}, "RPBE against r²SCAN+rVV10": {"on_each_member's_sign": {"agree": 2, "disagree": 0}, "on_each_pair's_order": {"agree": 1, "disagree": 0}, "mean_difference": 0.345, "mean_absolute_difference_as_percent_of_the_mean_size": 30.5, "mean_absolute_difference_in_changes_between_members_as_percent_of_their_mean_size": 1420.0}}}, {"quantity": "the reaction energy, in eV", "methods_and_checks": ["Plane-wave PAW DFT on slabs in the DFT code, with no zero-point terms. A learned potential proposed the structures, r²SCAN+rVV10 converged them, and any other method is a single point on those. This sort of step missed our check against measurements. Against 4 measured apparent activation energies, of silanes with silica's OH and of water with Al–CH₃, with zero-point terms added, r²SCAN+rVV10 was off by 0.27 eV on average (31% of their mean size), and too low in 2. On the same structures the error was 0.26 eV (30%) in HSE06-D3(BJ), 0.28 eV (33%) in rev-vdW-DF2, 0.48 eV (56%) in RPBE. Of 5 differences over 0.3 eV between those cases, r²SCAN+rVV10 had the right sign in 3, and was off by 0.45 eV (55%) on average. One reference was measured in supercritical CO₂, and one is our slope through two measured rates. No barrier of a metal precursor, or on a nitride, was checked. As a rough test of energies, one molecule's ligand exchanges in r²SCAN+rVV10 released this share of a whole cycle's measured heat, which includes the film's condensation: 72% for Al₂O₃. RPBE has no dispersion term, so can put a state that dispersion binds, as it does a large adsorbed molecule, far too high. The methods' agreement is therefore also counted without it."], "members": [{"member": "0", "r²SCAN+rVV10": -1.11, "HSE06-D3(BJ)": -1.14, "rev-vdW-DF2": -0.91, "RPBE": -0.09, "ωB97M-V": -1.15}, {"member": "1", "r²SCAN+rVV10": -0.2, "HSE06-D3(BJ)": -0.08, "rev-vdW-DF2": -0.21, "RPBE": -0.54, "ωB97M-V": -0.11}], "agreement": {"margin": 0.03, "all methods but RPBE": {"on_each_member's_sign": {"agree": 2, "disagree": 0}, "on_each_pair's_order": {"agree": 1, "disagree": 0}}, "all methods": {"on_each_member's_sign": {"agree": 2, "disagree": 0}, "on_each_pair's_order": {"agree": 0, "disagree": 1}}, "HSE06-D3(BJ) against r²SCAN+rVV10": {"on_each_member's_sign": {"agree": 2, "disagree": 0}, "on_each_pair's_order": {"agree": 1, "disagree": 0}, "mean_difference": 0.045, "mean_absolute_difference_as_percent_of_the_mean_size": 11.5, "mean_absolute_difference_in_changes_between_members_as_percent_of_their_mean_size": 16.5}, "rev-vdW-DF2 against r²SCAN+rVV10": {"on_each_member's_sign": {"agree": 2, "disagree": 0}, "on_each_pair's_order": {"agree": 1, "disagree": 0}, "mean_difference": 0.095, "mean_absolute_difference_as_percent_of_the_mean_size": 16.0, "mean_absolute_difference_in_changes_between_members_as_percent_of_their_mean_size": 23.1}, "ωB97M-V against r²SCAN+rVV10": {"on_each_member's_sign": {"agree": 2, "disagree": 0}, "on_each_pair's_order": {"agree": 1, "disagree": 0}, "mean_difference": 0.025, "mean_absolute_difference_as_percent_of_the_mean_size": 9.9, "mean_absolute_difference_in_changes_between_members_as_percent_of_their_mean_size": 14.3}, "RPBE against r²SCAN+rVV10": {"on_each_member's_sign": {"agree": 2, "disagree": 0}, "on_each_pair's_order": {"agree": 0, "disagree": 1}, "mean_difference": 0.34, "mean_absolute_difference_as_percent_of_the_mean_size": 103.8, "mean_absolute_difference_in_changes_between_members_as_percent_of_their_mean_size": 149.5}}}]}